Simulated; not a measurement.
{"formula": "Sc8Ge3Te4S", "space_group": "R-3m", "property": "orbital make-up of the electronic states", "method": {"name": "r²SCAN, with Löwdin's projections of the states", "program": "our DFT code", "known_error": "In our tests on 61 crystals, our DFT code and VASP agreed within 0.05 eV on a centre and 1 point on a share nine times in ten, but another choice of orbitals often changes a share by 10 to 60% of itself, and typically moves a centre by 0.1 eV, or by 0.3 for an early metal's d and 0.7 for a metal's p."}, "notes": ["Our DFT code projects the states on free atoms' orbitals, made orthogonal by Löwdin's method, and our own script averages over energy, so counts and shares are approximate.", "A shell's centre is the mean energy of the middle 80% of its filled states, over all its element's atoms, and its marks are the means around their 10% and 90% points. Its count includes its share of the bonds, so a formally empty shell has one too.", "Energies are from the Fermi level, and states are counted down to −17 eV. A shell may have gaps between its marks, so its centre is a mean and needn't be a level. Weight in a distant band can pull a mark far out, and the centre too.", "Densities of states are of both spins, and are converged to about 5%, except beside narrow peaks and in dips. Those at the Fermi level are averaged over about 0.1 eV, so beside a steep edge they take in its tail.", "The rest of the states lies in shells that aren't named, such as most elements' outer s, or in no orbital, as between the atoms. Most metals' empty p shells aren't projected on, so their neighbours' counts and shares take in part of that weight.", "The d shell of Sc is wide enough to take in part of the neighbours' states, so its weight in the filled states and at the Fermi level can be too high.", "These states are calculated without spin–orbit coupling, which would split Te 5p."], "values": {"filled_shells": {"Sc 3d": {"electrons_per_atom": 1.8, "centre_eV": -2.65, "lower_mark_eV": -7.1, "upper_mark_eV": -0.6}, "Ge 4s": {"electrons_per_atom": 1.4, "centre_eV": -8.63, "lower_mark_eV": -9.1, "upper_mark_eV": -7.2}, "Ge 4p": {"electrons_per_atom": 3.4, "centre_eV": -2.15, "lower_mark_eV": -4.2, "upper_mark_eV": -1.2}, "Te 5s": {"electrons_per_atom": 1.7, "centre_eV": -12.31, "lower_mark_eV": -12.8, "upper_mark_eV": -11.2}, "Te 5p": {"electrons_per_atom": 4.7, "centre_eV": -3.92, "lower_mark_eV": -5.4, "upper_mark_eV": -2.3}, "S 3p": {"electrons_per_atom": 4.8, "centre_eV": -5.16, "lower_mark_eV": -5.8, "upper_mark_eV": -3.7}}, "states_at_the_fermi_level_per_eV_per_atom": 0.33, "mean_states_per_eV_per_atom_in_ranges_from_the_fermi_level": {"−1.5 to 0 eV": 0.26, "−0.3 to 0 eV": 0.25, "0 to 0.3 eV": 0.43, "0 to 1.5 eV": 0.77}, "shares_at_the_fermi_level_percent": {"Sc 3d": 86, "Te 5p": 4, "Ge 4p": 4, "S 3p": 1, "the rest": 6}, "states_at_the_fermi_level_per_eV_per_atom_of_its_element": {"Sc 3d": 0.57, "Ge 4s": 0.002, "Ge 4p": 0.063, "Te 5s": 0.001, "Te 5p": 0.058, "S 3p": 0.028}}, "structure": {"cell": {"a": 7.964, "c": 19.987}, "sites": [["Sc", "6c", 0, 0, 0.2394], ["Sc", "18h", 0.1653, 0.8347, 0.0954], ["Ge", "9d", 0.5, 0, 0.5], ["Te", "3a", 0, 0, 0], ["Te", "9e", 0.5, 0, 0], ["S", "3b", 0, 0, 0.5]], "relaxed_in": "r²SCAN", "starting_structure": "a calculated one from the Alexandria database"}, "ground_state": {"method": "r²SCAN", "program": "our DFT code", "energy_above_hull_meV_per_atom": 10, "magnetic_order": "none"}, "notes_on_the_results": {"notes": ["Within 1.5 eV of the Fermi level the density of states, per eV and atom and averaged over about 0.1 eV, is highest (1.70) at the upper end of that range. Within 1.5 eV of the Fermi level it is lowest (0.090) at −0.65 eV."]}, "run_times": {"this_property": ["Our DFT code, r²SCAN single point with density of states (16 atoms, 6×6×6 k-mesh, 10×10×10 k-mesh for the density of states): 42 s on 16 vCPUs (AMD EPYC)."]}}